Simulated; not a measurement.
{"formula": "NaCoNiAs2", "space_group": "I-4m2", "property": "band gap", "method": {"name": "HSE06, without phonons or spin–orbit coupling", "program": "dft", "known_error": "In our tests HSE06 closed several narrow gaps, of up to 0.3 eV, and an optical one of 0.75 eV. A zero can also be false where the real crystal has a lower symmetry."}, "notes": ["The run keeps the crystal's symmetry, so it could miss a gap that needs orbitals or charges to order.", "The remaining notes are on the crystal's structure and ground state.", "r²SCAN puts the magnetic metals Cr, Fe and Co too low in energy beside many of their compounds, so one that has been made can seem unstable, most of all where that element is among its competing phases.", "r²SCAN can give a metal moments that are too large, or that the real one lacks, and can choose the wrong order."], "caution": "The crystal's structure or ground state is in some doubt; see the notes after the results.", "structure": {"cell": {"a": 3.948, "c": 10.383}, "sites": [["Na", "2a", 0, 0, 0], ["Co", "2c", 0, 0.5, 0.25], ["Ni", "2d", 0, 0.5, 0.75], ["As", "4e", 0, 0, 0.3688]], "relaxed_in": "r²SCAN", "starting_structure": "a calculated one from the Alexandria database"}, "values": {"band_gap_eV": 0.0}, "ground_state": {"method": "r²SCAN", "program": "dft", "energy_above_hull_meV_per_atom": 2, "band_gap_eV": 0.0, "magnetic_order": "antiferromagnetic", "kind_of_order_is_decided_in_this_method": false}, "notes_on_the_results": {"notes": ["The remaining notes are on the crystal's structure and ground state.", "The magnetic order is undecided, since the lowest states are too close to rank with confidence."]}, "run_times": {"this_property": ["HSE06 single point with band energies (10 atoms, 90 k-points, bands at 10 k-points, spin-polarised): 2.1 min on 16 vCPUs (Intel Xeon).", "HSE06 single point (10 atoms, 90 k-points, spin-polarised): 96 s on 16 vCPUs (Intel Xeon).", "Together these used 59 vCPU-minutes."]}}